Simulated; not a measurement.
{"formula": "Ho6Co2Al", "space_group": "Immm", "property": "orbital make-up of the electronic states", "method": {"name": "r²SCAN, with Löwdin's projections of the states", "program": "our DFT code", "known_error": "In our tests on 61 crystals, our DFT code and VASP agreed within 0.05 eV on a centre and 1 point on a share nine times in ten, but another choice of orbitals often changes a share by 10 to 60% of itself, and typically moves a centre by 0.1 eV, or by 0.3 for an early metal's d and 0.7 for a metal's p."}, "notes": ["Our DFT code projects the states on free atoms' orbitals, made orthogonal by Löwdin's method, and our own script averages over energy, so counts and shares are approximate.", "A shell's centre is the mean energy of the middle 80% of its filled states, over all its element's atoms, and its marks are the means around their 10% and 90% points. Its count includes its share of the bonds, so a formally empty shell has one too.", "Energies are from the Fermi level, and states are counted down to −12 eV, or −17 for Ho 5d and Al 3p. A shell may have gaps between its marks, so its centre is a mean and needn't be a level. Weight in a distant band can pull a mark far out, and the centre too.", "Densities of states are of both spins, and are converged to about 5%, except beside narrow peaks and in dips. Those at the Fermi level are averaged over about 0.1 eV, so beside a steep edge they take in its tail.", "The rest of the states lies in shells that aren't named, such as most elements' outer s, or in no orbital, as between the atoms. Most metals' empty p shells aren't projected on, so their neighbours' counts and shares take in part of that weight.", "The d shell of Ho is wide enough to take in part of the neighbours' states, so its weight in the filled states and at the Fermi level can be too high.", "The remaining notes are on the crystal's structure and ground state.", "Ho is calculated as trivalent, with its 4f electrons held in the core, so their moment and levels are left out. Its PAW file is pslibrary's, regenerated with an added f projector that was set by agreement with VASP.", "r²SCAN puts the magnetic metals Cr, Fe and Co too low in energy beside many of their compounds, so one that has been made can seem unstable, most of all where that element is among its competing phases."], "caution": "The crystal's structure or ground state is in some doubt; see the notes after the results.", "values": {"filled_shells": {"Ho 5d": {"electrons_per_atom": 2.1, "centre_eV": -1.52, "lower_mark_eV": -3.3, "upper_mark_eV": -0.3}, "Co 3d": {"electrons_per_atom": 8.0, "centre_eV": -1.63, "lower_mark_eV": -2.6, "upper_mark_eV": -0.7}, "Al 3p": {"electrons_per_atom": 2.5, "centre_eV": -1.69, "lower_mark_eV": -3.5, "upper_mark_eV": -0.4}}, "states_at_the_fermi_level_per_eV_per_atom": 0.63, "mean_states_per_eV_per_atom_in_ranges_from_the_fermi_level": {"−1.5 to 0 eV": 1.19, "−0.3 to 0 eV": 0.86, "0 to 0.3 eV": 0.61, "0 to 1.5 eV": 0.96}, "shares_at_the_fermi_level_percent": {"Ho 5d": 63, "Co 3d": 16, "Al 3p": 5, "the rest": 16}, "states_at_the_fermi_level_per_eV_per_atom_of_its_element": {"Ho 5d": 0.6, "Co 3d": 0.46, "Al 3p": 0.29}}, "structure": {"cell": {"a": 9.165, "b": 9.508, "c": 9.811}, "sites": [["Ho", "8l", 0, 0.3017, 0.2381], ["Ho", "8m", 0.1878, 0, 0.1743], ["Ho", "8n", 0.2827, 0.3186, 0], ["Co", "4g", 0, 0.1694, 0], ["Co", "4i", 0, 0, 0.3871], ["Al", "2b", 0, 0.5, 0.5], ["Al", "2d", 0.5, 0, 0.5]], "relaxed_in": "r²SCAN", "starting_structure": "a calculated one from the Open Quantum Materials Database"}, "ground_state": {"method": "r²SCAN", "program": "our DFT code", "energy_above_hull_meV_per_atom": 7, "magnetic_order_without_4f_moments": "antiferromagnetic"}, "notes_on_the_results": {"notes": ["Within 1.5 eV of the Fermi level the density of states, per eV and atom and averaged over about 0.1 eV, is highest (1.67) at −1.25 eV. It stays above half of that from −2.98 to −0.12 eV, which reaches beyond those 1.5 eV. Within 1.5 eV of the Fermi level it is lowest (0.55) at +0.10 eV.", "The remaining notes are on the crystal's structure and ground state.", "DFT often gives a metal weak moments, outside its 4f shells, that the real one lacks, so this one's may not be real."]}, "run_times": {"this_property": ["Our DFT code, r²SCAN single point with density of states, with its SCF unconverged (36 atoms, 4×4×4 k-mesh, 7×7×7 k-mesh for the density of states, spin-polarised): 17 min on 16 vCPUs (AMD EPYC).", "Our DFT code, r²SCAN single point with density of states (36 atoms, 4×4×4 k-mesh, 7×7×7 k-mesh for the density of states, spin-polarised): 16 min on 32 vCPUs (AMD EPYC).", "Together these used 13 vCPU-hours."]}}